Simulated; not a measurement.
{"material": "amorphous SiO₂/largely crystalline HfO₂ with an oxide layer of P, at 10.9×10¹⁴ cations/cm²", "family": "thinner and thicker dipole layers between amorphous silica and largely crystalline hafnia", "design": {"dopant": "P", "codopant": null, "share": 50, "cations": 12}, "added_cations_1e14_per_cm2": {"P": 10.88}, "method": "Learned potentials made this structure. NEP89 quenched the two films, and PET-MAD relaxed them, and then, with every mass set to 25 u, melted the middle of the stack at 5000 K, held it at 3200 K for 4.5 ps, cooled it to 1400 K in 9 ps and then to 100 K, and relaxed it. r²SCAN at 500 eV (PAW, Γ point, dipole correction) then relaxed it for up to 12 steps, towards 0.12 eV/Å. Atoms tagged 0 stayed where the potentials put them, and those tagged 2 moved as one body. The undoped stacks' and crystalline oxides' values were calculated beforehand in the DFT code, with the same PAW files. A threshold shift is the vacuum step of a blank, which is the same stack with a layer of HfO₂, less this stack's. In trials with P alone, at eight cations a cell, no chain of bonds joined the silica to the hafnia in 3 of 16 cells. The shift of such a cell is that of two separate faces with the oxide between them, and not of a bonded gate stack. The blank's layer has as many cations as this one. What HSE06 adds to the blank is taken from a blank with eight. No cell was tested for whether bonds still join the silica to the hafnia.", "check_against_measurements": "At this dose the method failed its check. With La, Al and Y, mean shifts from the blank were 0.37 V off, where predicting no shift gives 0.29, though the three came out in the measured order. From the stack with no layer, which wasn't the check's zero, they were 0.20 V off. The measured values were interpolated or scaled from other doses, and the other elements and quantities are unchecked at this one. No measured shift was compared for P.", "limits": "There is no silicon channel, gate metal or fixed charge, and the layer was put at the interface by hand. The potentials have no explicit long-range electrostatics. PET-MAD's energies favour large dipoles more than r²SCAN's do, so it probably exaggerates differences between layers. The slab's free faces can set its gap. The melt's height is fixed by an assumed volume for each oxide, which the added thickness mostly repeats.", "note": "This is one small glass. Its step scatters from glass to glass by 0.6 to 1.2 V, depending on the layer, so only the mean of many is a prediction. A state's shares are as the DFT code divides it among the atoms, and another division would give other shares.", "zero_of_the_shifts": "The blank only adds HfO₂ to HfO₂, which should shift nothing, yet its vacuum step lies 0.41 ± 0.05 V from that of the stack with no layer, for an unknown cause. So the zero of these shifts is unsure by about that much, and those from the blank were mostly more negative than the measured ones.", "threshold_shift_of_all_cells_V": {"mean": -1.039, "standard_error": 0.156, "cells": 119, "mean_from_the_stack_with_no_layer": -0.634}, "r2SCAN": {"vacuum_step_hafnia_less_silica_eV": -1.913, "slab_gap_eV": 3.009, "highest_filled_state_shares": {"O": 0.96, "Si": 0.0, "Hf": 0.0, "P": 0.04}, "lowest_empty_state_shares": {"O": 0.4, "Si": 0.0, "Hf": 0.6, "P": 0.0}, "threshold_shift_V": 0.035, "largest_force_left_eV_per_angstrom": 0.076, "dopants": {"P": {"effective_coordination_number": 3.73, "oxygen_bond_angstrom": 1.531, "share_of_its_oxygens_on_Si": 0.11, "share_of_its_oxygens_on_Hf": 0.33}}, "Si_O_Si_bridges": 46, "oxygens_on_one_Si": 4, "O_O_bonds": 0}, "structure_from_the_learned_potentials": {"cell_angstrom": [10.5, 10.5, 32.0], "elements": "O O O O O O Si O O O O Si O Si O O O O O O Si Si O O O Si O O Si Si O O Si O O O Si Si O O O Si O Si O Si O O O O O Si Si Si O O Si Si O Si O Si O Si O O O Si O O O Si O O O Hf O O O Hf Hf Hf O O O Hf Hf O O O O O O O O O O O Hf O O Hf O Hf O Hf O O Hf Hf O O Hf O O Hf Hf Hf O O O O O Hf Hf Hf O O O O O O Hf O O O Hf Hf O O Hf Hf O O O O P O O P O O O O O P P O O O P P P O O O O O O O P P P O P O O O O O O O O P O O", "tags": "100011010110110101000100011010111101001101001011100110001101101100100010121122221211212212122221111112212112212121122112222121111212211211122212111111111111111111111111111111111111111111", "positions_angstrom": [[0.66, 6.517, 12.37], [0.661, 9.747, 8.057], [6.392, 0.08, 5.792], [7.056, 6.276, 7.682], [8.871, 1.554, 11.809], [6.516, 4.491, 9.487], [3.548, 4.322, 8.304], [0.451, 1.452, 13.053], [1.014, 5.761, 5.434], [2.335, 8.733, 10.266], [6.746, 7.243, 13.668], [2.032, 4.522, 5.733], [3.899, 6.954, 11.433], [6.408, 9.291, 9.834], [0.21, 8.219, 5.939], [8.512, 2.06, 9.321], [8.786, 9.761, 6.782], [3.571, 5.382, 9.489], [6.623, 9.384, 8.206], [3.448, 2.837, 8.951], [7.683, 5.137, 8.612], [3.802, 8.491, 10.966], [4.848, 4.446, 7.334], [6.923, 8.059, 5.856], [3.56, 4.6, 5.081], [10.229, 6.385, 9.401], [4.886, 4.485, 11.603], [0.083, 6.417, 7.845], [1.69, 9.989, 9.39], [8.781, 2.547, 7.806], [6.893, 8.06, 10.841], [2.43, 4.704, 11.872], [1.041, 0.178, 12.248], [7.852, 1.685, 17.025], [0.452, 0.403, 5.678], [10.396, 3.852, 12.044], [10.4, 6.648, 6.235], [6.131, 1.59, 6.359], [0.701, 5.298, 10.072], [8.856, 7.565, 12.367], [1.228, 3.154, 5.284], [0.884, 5.071, 11.675], [7.602, 1.926, 6.918], [0.953, 1.858, 6.245], [10.327, 7.794, 10.217], [5.069, 4.354, 5.728], [8.713, 5.875, 9.607], [4.827, 9.017, 9.855], [6.774, 2.77, 11.29], [2.431, 1.623, 6.854], [10.278, 2.245, 7.299], [9.796, 2.51, 12.716], [7.733, 1.613, 10.684], [3.51, 1.493, 8.046], [5.62, 2.829, 5.407], [5.017, 1.381, 7.513], [7.367, 7.111, 12.083], [6.383, 4.313, 11.094], [8.871, 6.285, 5.749], [3.666, 5.392, 11.11], [1.053, 0.405, 10.601], [7.275, 6.494, 6.09], [7.211, 5.523, 11.794], [10.35, 7.826, 11.875], [2.263, 4.556, 7.345], [8.531, 4.134, 7.674], [9.245, 6.435, 21.368], [10.399, 9.663, 6.611], [6.222, 5.468, 5.335], [3.064, 0.186, 8.856], [0.325, 9.243, 12.45], [7.186, 9.444, 6.671], [2.29, 9.616, 21.376], [4.055, 10.234, 26.907], [4.304, 9.176, 22.633], [9.282, 7.9, 22.834], [9.292, 2.588, 24.905], [7.552, 7.794, 26.861], [7.557, 10.237, 26.91], [5.803, 3.835, 26.489], [5.854, 2.551, 22.803], [7.554, 1.177, 25.384], [9.145, 0.94, 21.369], [7.606, 9.086, 22.607], [4.053, 2.541, 26.856], [0.686, 0.408, 21.249], [4.058, 6.421, 25.383], [9.304, 0.057, 25.096], [4.297, 3.942, 22.607], [4.052, 4.984, 26.915], [2.336, 1.58, 21.378], [2.298, 2.581, 24.904], [0.558, 4.981, 26.919], [9.3, 7.835, 24.904], [5.806, 0.058, 25.092], [7.55, 3.911, 23.008], [0.571, 6.753, 23.278], [5.838, 6.135, 21.532], [2.395, 2.957, 22.785], [7.56, 6.603, 23.275], [0.409, 3.96, 22.883], [5.807, 9.086, 26.482], [5.8, 2.585, 24.901], [3.866, 5.572, 21.225], [7.553, 4.986, 26.919], [9.269, 2.534, 22.814], [5.902, 0.822, 21.62], [0.548, 2.539, 26.86], [9.302, 3.836, 26.494], [5.813, 7.832, 22.735], [5.806, 5.306, 25.099], [4.039, 1.47, 23.239], [7.554, 6.424, 25.389], [3.96, 6.72, 23.155], [7.595, 1.434, 23.337], [2.308, 9.083, 26.482], [0.558, 6.418, 25.387], [7.511, 10.378, 21.041], [6.661, 1.164, 14.498], [2.314, 7.83, 24.897], [7.547, 2.543, 26.862], [4.061, 7.792, 26.855], [9.306, 5.309, 25.107], [2.332, 8.161, 22.737], [4.054, 1.172, 25.382], [0.627, 5.478, 21.563], [0.176, 9.216, 22.422], [8.315, 7.827, 17.757], [0.518, 1.423, 23.195], [0.563, 7.789, 26.854], [2.143, 6.81, 21.274], [2.306, 5.303, 25.097], [9.305, 9.088, 26.487], [2.274, 4.322, 21.272], [1.731, 9.563, 16.875], [0.556, 10.23, 26.912], [7.576, 5.235, 21.583], [3.929, 0.317, 21.293], [5.551, 0.81, 16.835], [2.302, 0.055, 25.093], [0.553, 1.171, 25.386], [2.304, 3.835, 26.489], [4.507, 4.464, 19.526], [5.807, 7.834, 24.897], [6.314, 9.255, 15.52], [8.644, 3.889, 16.318], [5.07, 8.381, 19.552], [0.022, 4.948, 14.892], [4.394, 0.112, 14.512], [9.189, 4.386, 14.885], [0.184, 4.802, 19.576], [6.046, 2.804, 18.322], [2.486, 0.154, 12.991], [4.387, 1.972, 19.96], [4.314, 9.312, 12.304], [6.54, 1.363, 17.835], [5.892, 0.106, 15.15], [1.074, 10.431, 19.251], [6.34, 3.394, 20.781], [8.963, 3.192, 18.591], [9.119, 2.621, 17.116], [5.248, 3.162, 19.679], [0.829, 9.65, 17.992], [6.186, 8.561, 20.629], [6.976, 0.195, 10.448], [9.021, 3.7, 20.968], [9.687, 9.939, 17.701], [10.381, 2.017, 16.76], [8.94, 3.124, 13.993], [2.959, 8.463, 14.302], [3.496, 9.635, 13.638], [6.936, 7.023, 17.776], [7.671, 6.918, 14.897], [8.773, 9.019, 19.934], [9.999, 3.467, 19.752], [4.215, 7.185, 19.813], [6.948, 0.527, 19.022], [6.736, 6.683, 16.261], [5.861, 8.121, 18.153], [4.354, 9.706, 19.494], [7.034, 5.914, 18.734], [0.35, 2.288, 20.034], [0.245, 8.129, 18.589], [9.286, 8.695, 18.569], [7.969, 5.358, 14.561], [8.85, 7.708, 15.187]]}, "structure_after_r2SCAN": {"cell_angstrom": [10.5, 10.5, 32.0], "elements": "O O O O O O Si O O O O Si O Si O O O O O O Si Si O O O Si O O Si Si O O Si O O O Si Si O O O Si O Si O Si O O O O O Si Si Si O O Si Si O Si O Si O Si O O O Si O O O Si O O O Hf O O O Hf Hf Hf O O O Hf Hf O O O O O O O O O O O Hf O O Hf O Hf O Hf O O Hf Hf O O Hf O O Hf Hf Hf O O O O O Hf Hf Hf O O O O O O Hf O O O Hf Hf O O Hf Hf O O O O P O O P O O O O O P P O O O P P P O O O O O O O P P P O P O O O O O O O O P O O", "tags": "100011010110110101000100011010111101001101001011100110001101101100100010121122221211212212122221111112212112212121122112222121111212211211122212111111111111111111111111111111111111111111", "positions_angstrom": [[0.583, 6.363, 12.336], [0.661, 9.747, 8.057], [6.392, 0.08, 5.792], [7.056, 6.276, 7.682], [8.854, 1.362, 11.722], [6.508, 4.437, 9.442], [3.548, 4.322, 8.304], [0.393, 1.334, 13.045], [1.014, 5.761, 5.434], [2.313, 8.637, 10.159], [6.63, 7.188, 13.57], [2.032, 4.522, 5.733], [3.858, 6.864, 11.436], [6.354, 9.257, 9.801], [0.21, 8.219, 5.939], [8.493, 2.017, 9.302], [8.786, 9.761, 6.782], [3.554, 5.379, 9.485], [6.623, 9.384, 8.206], [3.448, 2.837, 8.951], [7.683, 5.137, 8.612], [3.76, 8.366, 10.868], [4.848, 4.446, 7.334], [6.923, 8.059, 5.856], [3.56, 4.6, 5.081], [10.23, 6.332, 9.391], [4.856, 4.379, 11.552], [0.083, 6.417, 7.845], [1.696, 9.95, 9.362], [8.781, 2.547, 7.806], [6.898, 8.06, 10.804], [2.396, 4.59, 11.838], [0.981, 0.057, 12.24], [7.527, 1.606, 16.603], [0.452, 0.403, 5.678], [10.376, 3.682, 11.913], [10.4, 6.648, 6.235], [6.131, 1.59, 6.359], [0.687, 5.206, 10.018], [8.811, 7.462, 12.372], [1.228, 3.154, 5.284], [0.847, 4.938, 11.614], [7.602, 1.926, 6.918], [0.953, 1.858, 6.245], [10.322, 7.722, 10.229], [5.069, 4.354, 5.728], [8.706, 5.85, 9.621], [4.802, 8.859, 9.762], [6.822, 2.743, 11.29], [2.431, 1.623, 6.854], [10.278, 2.245, 7.299], [9.753, 2.362, 12.601], [7.69, 1.545, 10.636], [3.51, 1.493, 8.046], [5.62, 2.829, 5.407], [5.017, 1.381, 7.513], [7.322, 7.07, 12.013], [6.358, 4.254, 11.043], [8.871, 6.285, 5.749], [3.633, 5.305, 11.104], [1.043, 0.306, 10.606], [7.275, 6.494, 6.09], [7.146, 5.497, 11.71], [10.308, 7.705, 11.877], [2.263, 4.556, 7.345], [8.531, 4.134, 7.674], [8.863, 6.317, 20.9], [10.399, 9.663, 6.611], [6.222, 5.468, 5.335], [3.064, 0.186, 8.856], [0.268, 9.127, 12.447], [7.186, 9.444, 6.671], [1.909, 9.428, 20.826], [3.666, 10.091, 26.447], [3.898, 9.025, 22.17], [8.905, 7.768, 22.369], [8.903, 2.445, 24.445], [7.163, 7.651, 26.401], [7.169, 10.094, 26.449], [5.414, 3.692, 26.029], [5.457, 2.436, 22.345], [7.165, 1.034, 24.924], [8.817, 0.858, 20.939], [7.221, 8.952, 22.253], [3.664, 2.398, 26.396], [0.324, 0.249, 20.784], [3.669, 6.279, 24.923], [8.916, -0.085, 24.635], [3.899, 3.79, 22.16], [3.663, 4.842, 26.455], [1.972, 1.394, 20.942], [1.909, 2.438, 24.444], [0.169, 4.838, 26.459], [8.911, 7.692, 24.444], [5.418, -0.084, 24.632], [7.161, 3.761, 22.524], [0.161, 6.597, 22.829], [5.431, 5.972, 21.137], [1.992, 2.784, 22.339], [7.194, 6.461, 22.809], [0.031, 3.826, 22.489], [5.418, 8.944, 26.021], [5.412, 2.442, 24.441], [3.457, 5.424, 20.801], [7.164, 4.843, 26.459], [8.905, 2.421, 22.365], [5.481, 0.7, 21.192], [0.159, 2.396, 26.4], [8.913, 3.693, 26.034], [5.415, 7.681, 22.298], [5.417, 5.163, 24.639], [3.644, 1.327, 22.796], [7.166, 6.282, 24.929], [3.557, 6.575, 22.712], [7.22, 1.246, 22.835], [1.92, 8.94, 26.022], [0.17, 6.276, 24.926], [7.157, 10.317, 20.78], [6.477, 0.736, 14.167], [1.925, 7.688, 24.437], [7.158, 2.4, 26.402], [3.673, 7.649, 26.395], [8.917, 5.166, 24.647], [1.916, 8.031, 22.262], [3.666, 1.03, 24.922], [0.222, 5.32, 21.135], [-0.133, 9.073, 22.056], [7.951, 7.611, 17.683], [0.166, 1.293, 22.743], [0.174, 7.647, 26.393], [1.716, 6.649, 20.842], [1.917, 5.16, 24.636], [8.917, 8.945, 26.027], [1.872, 4.166, 20.844], [1.166, 9.52, 16.324], [0.167, 10.087, 26.452], [7.184, 5.117, 21.087], [3.546, 0.156, 20.815], [5.31, 0.631, 16.509], [1.914, -0.088, 24.633], [0.165, 1.028, 24.926], [1.915, 3.692, 26.029], [4.126, 4.338, 19.083], [5.418, 7.691, 24.437], [6.3, 9.023, 15.548], [8.505, 3.809, 16.087], [4.721, 8.236, 19.177], [-0.104, 4.834, 14.662], [4.236, -0.349, 14.54], [9.058, 4.287, 14.655], [-0.184, 4.676, 19.094], [5.689, 2.687, 17.888], [2.41, 0.01, 13.004], [4.008, 1.846, 19.509], [4.239, 9.24, 12.18], [6.273, 1.258, 17.489], [5.766, -0.212, 15.021], [0.695, 10.406, 18.744], [5.963, 3.254, 20.332], [8.617, 2.925, 18.274], [8.843, 2.448, 16.783], [4.868, 3.037, 19.234], [0.371, 9.599, 17.519], [5.854, 8.436, 20.234], [6.836, 0.19, 10.412], [8.701, 3.622, 20.563], [9.19, 9.804, 17.373], [10.088, 1.799, 16.447], [8.804, 3.008, 13.796], [2.767, 8.132, 13.95], [3.364, 9.375, 13.497], [6.628, 6.76, 17.585], [7.523, 6.765, 14.78], [8.532, 8.954, 19.716], [9.674, 3.341, 19.358], [3.806, 7.11, 19.531], [6.694, 0.479, 18.698], [6.538, 6.377, 16.08], [5.472, 7.794, 17.823], [4.054, 9.572, 19.013], [6.721, 5.672, 18.58], [0.056, 2.21, 19.706], [-0.094, 8.07, 18.216], [8.94, 8.581, 18.318], [7.842, 5.245, 14.318], [8.7, 7.49, 15.198]]}, "run_times": ["melt and quench of 2 cells with the learned potential PET-MAD, 64 runs (186 atoms): 3,452 to 8,199 s each on 4 vCPUs (AMD EPYC, Intel Xeon).", "r²SCAN relaxation, 126 runs (186 atoms): 158 to 898 s each on 16 vCPUs (AMD EPYC, Intel Xeon).", "HSE06 single point, 4 runs (186 atoms): 742 to 1,096 s each on 16 vCPUs (AMD EPYC)."]}